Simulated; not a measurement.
{"formula": "CsZnIn2Br5", "space_group": "I4/mcm", "property": "orbital make-up of the electronic states", "method": {"name": "r²SCAN+rVV10, with Löwdin's projections of the states", "program": "our DFT code", "known_error": "In our tests on 61 crystals, our DFT code and VASP agreed within 0.05 eV on a centre and 1 point on a share nine times in ten, but another choice of orbitals often changes a share by 10 to 60% of itself, and typically moves a centre by 0.1 eV, or by 0.3 for an early metal's d and 0.7 for a metal's p."}, "notes": ["Our DFT code projects the states on free atoms' orbitals, made orthogonal by Löwdin's method, and our own script averages over energy, so counts and shares are approximate.", "A shell's centre is the mean energy of the middle 80% of its filled states, over all its element's atoms, and its marks are the means around their 10% and 90% points. Its count includes its share of the bonds, so a formally empty shell has one too.", "In our tests against measurement (in arXiv:1505.05245 and arXiv:2007.11150), r²SCAN put the d states of Zn and Cd 1.6 to 3.2 eV too high.", "Energies are from the valence-band top, and states are counted down to −17 eV. A shell may have gaps between its marks, so its centre is a mean and needn't be a level. Weight in a distant band can pull a mark far out, and the centre too.", "The shares of the highest filled and the lowest empty state are means over any states that are degenerate with them. Those within 0.3 eV can differ, since a flatter band nearby can outweigh that state.", "The rest of the states lies in shells that aren't named, such as most elements' outer s, or in no orbital, as between the atoms. Most metals' empty p shells aren't projected on, so their neighbours' counts and shares take in part of that weight.", "The empty d shell of Cs isn't projected on, so the other atoms' shares take in part of that weight.", "These states are calculated without spin–orbit coupling, which would split Br 4p, Cs 5p and In 5p.", "The remaining notes are on the crystal's structure and ground state.", "The gap of a halide in r²SCAN+rVV10 is typically 25 to 35% too narrow, by our tests."], "structure": {"cell": {"a": 8.793, "c": 15.051}, "sites": [["Cs", "4a", 0, 0, 0.25], ["Zn", "4b", 0, 0.5, 0.25], ["In", "8h", 0.1592, 0.6592, 0], ["Br", "4c", 0, 0, 0], ["Br", "16l", 0.1511, 0.6511, 0.3504]], "relaxed_in": "r²SCAN+rVV10", "starting_structure": "a calculated one from the Alexandria database"}, "values": {"filled_shells": {"Cs 5p": {"electrons_per_atom": 6.0, "centre_eV": -7.42, "lower_mark_eV": -7.5, "upper_mark_eV": -7.0}, "Zn 3d": {"electrons_per_atom": 10.0, "centre_eV": -6.66, "lower_mark_eV": -6.8, "upper_mark_eV": -6.0}, "In 5s": {"electrons_per_atom": 1.9, "centre_eV": -2.4, "lower_mark_eV": -4.6, "upper_mark_eV": -0.3}, "In 5p": {"electrons_per_atom": 0.8, "centre_eV": null, "lower_mark_eV": null, "upper_mark_eV": -1.5}, "Br 4p": {"electrons_per_atom": 5.5, "centre_eV": -2.36, "lower_mark_eV": -4.4, "upper_mark_eV": -1.1}}, "shares_within_0.3_eV_of_the_valence_band_top_percent": {"Br 4p": 53, "In 5s": 42, "In 5p": 3, "the rest": 2}, "shares_within_0.3_eV_of_the_conduction_band_bottom_percent": {"In 5p": 57, "Br 4p": 12, "In 5s": 1, "the rest": 30}, "shares_of_the_highest_filled_state_percent": {"Br 4p": 49, "In 5s": 48, "In 5p": 1, "the rest": 1}, "shares_of_the_lowest_empty_state_percent": {"In 5p": 59, "Br 4p": 15, "the rest": 25}}, "ground_state": {"method": "r²SCAN+rVV10", "program": "our DFT code", "energy_above_hull_meV_per_atom": 3, "magnetic_order": "none"}, "notes_on_the_results": {"notes": ["Part of In 5p lies far down, among the s bands, which pull its lower mark down to −14.7 eV, and can pull its centre too, which comes out at −4.64 eV, so neither is given as a value.", "The highest energy at which Cs 5p holds most of the states is −7.27 eV, and the next band begins 0.50 eV above that."]}, "run_times": {"this_property": ["Our DFT code, r²SCAN+rVV10 single point with density of states (18 atoms, 4×4×4 k-mesh, 8×8×8 k-mesh for the density of states): 45 s on 16 vCPUs (Intel Xeon)."]}}